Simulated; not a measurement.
{"formula": "Mg2Ag2Ga", "space_group": "C2/m", "property": "optical response and colour of a metal", "method": {"name": "r²SCAN", "program": "dft", "known_error": "In our tests on 21 metals, its reflectance near 633 nm missed the measured one by 4 percentage points in the median, but by 19 to 28 in copper, TiN and AuAl₂, and in an earlier test by 38 in VN."}, "notes": ["The spectrum is that of independent particles, without local fields or spin–orbit coupling. The free electrons' damping isn't calculated, but taken as 0.1 eV. The transitions between bands are smeared by 0.1 eV, and their lifetimes, which would smooth peaks and dips, are left out.", "A reflectance is a flat surface's at normal incidence, and the colour is that of its mirror reflection in daylight. They and ε are means over polarisations. The film is free-standing and has that mean ε, and the sunlight is AM1.5G. The sphere is far smaller than the wavelength, and a value for a range is a mean over photon energy.", "r²SCAN puts the filled d bands of Ag too high, so any transitions from them begin too low, in a true metal by some tenths of an eV.", "The lowest plasmon is taken as the first energy at which ε₁ rises through zero with an ε₂ under 2, or under 5 if that zero is sharp. The strongest peak of energy loss can lie far higher. Over 8 eV ε₁ often grazes zero, so the plasmon can be many eV wide, and another zero could have counted. Its energy hasn't been tested against measurement."], "values": {"unscreened_plasma_energy_of_free_electrons_eV": 5.89, "least_unscreened_plasma_energy_over_polarisations_eV": 5.21, "polarisation_of_plasmon_and_onset": "in the direction in which the crystal conducts best", "lowest_plasmon_eV": 10.74, "interband_onset_eV": null, "reflectance_percent": {"450 nm": 73, "550 nm": 73, "633 nm": 72, "650 nm": 71}, "permittivity_at_633_nm": {"ε1": -15, "ε2": 25}, "interband_ε2": {"0.5 eV": 94, "0.75 eV": 61, "1 eV": 43, "1.25 eV": 35, "1.5 eV": 26, "2 eV": 23, "3 eV": 10, "5 eV": 2.5}, "plasmonic_quality_−ε1/ε2_at_633_nm": 0.63, "colour_CIELAB": {"L*": 88, "a*": -1, "b*": 0, "C*": 1}, "sunlight_absorbed_by_an_opaque_piece_percent": 25, "daylight_through_a_10_nm_film_percent": 18, "width_of_hyperbolic_range_eV": 0.0, "absorption_of_a_small_sphere_in_water_um2_per_um3": {"400 to 700 nm": 11, "700 to 1350 nm": 3.4}, "mean_interband_ε2_from_800_to_2500_nm": 48}, "structure": {"cell": {"a": 10.746, "b": 3.049, "c": 11.806, "beta": 110.33}, "sites": [["Mg", "4i", 0.0459, 0, 0.1861], ["Mg", "4i", 0.1981, 0, 0.5976], ["Ag", "4i", 0.3609, 0, 0.9816], ["Ag", "4i", 0.4672, 0, 0.6078], ["Ga", "4i", 0.3164, 0, 0.196]], "relaxed_in": "r²SCAN", "starting_structure": "a calculated one from the Alexandria database"}, "ground_state": {"method": "r²SCAN", "program": "dft", "energy_above_hull_meV_per_atom": 30, "magnetic_order": "none"}, "notes_on_the_results": {"notes": ["The free electrons' plasma energy is 5.89 eV (6.2 perpendicular to the ab plane, 6.2 along b and 5.2 along a). The plasmon is given for light polarised in the direction in which the crystal conducts best. With the transitions between bands, the lowest plasmon lies at 10.74 eV, where that polarisation's ε₁ rises through zero and ε₂, with the free electrons' part, is 1.1.", "For light polarised in the direction in which the crystal conducts best, the ε₂ of the transitions between bands is already over 1 at 0.3 eV, the lowest energy that is looked at, so no onset is given. A clear window, in which it stays under 1 just above the plasmon, is looked for only where the plasmon lies under 5 eV.", "At 633 nm, by axis, ε is −27 + 17i along b, −11 + 31i at 51° from c and −8.8 + 26i at 31° from a. Depending on the polarisation, the reflectance runs from 65 to 83%, a contrast of 18 points.", "The absorption of a small sphere of it in water has no strong, clear peak between 0.5 and 5 eV, but rises to 207 μm² per μm³ by 5 eV. The sphere's plasmon needs ε₁ near −3.5 and a small ε₂."]}, "run_times": {"this_property": ["r²SCAN single point with independent-particle optics (10 atoms, 384 k-points, 192-point k-mesh for the optics, 126 bands, k·p interpolation between the k-points): 51 s on 16 vCPUs (AMD EPYC)."]}}